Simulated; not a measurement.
{"formula": "NiSiF6", "space_group": "R-3", "property": "refractive index and optical absorption", "method": {"name": "r²SCAN+U by independent particles, moved to HSE06's gap, without excitons, local fields, phonons or spin–orbit coupling", "program": "dft", "known_error": "We have no test on magnets, and in our tests on 54 other crystals with direct gaps over 1.2 eV, it missed the refractive index measured below the gap by 3% on average."}, "notes": ["In a magnet one shift for all transitions is crude, and those within an ion's own shell, which colour many such crystals, are missing.", "The onsets share the error of HSE06's gap. In our tests on 44 magnetic insulators of 3d metals, HSE06 missed the measured gap, mostly an edge of absorption, by 0.7 eV on average, and was usually too wide.", "Coordinates of k are in the reciprocal axes of the conventional cell.", "The remaining notes are on the crystal's structure and ground state.", "In our tests on five chlorides and bromides, the gap in r²SCAN with a U was up to 1.5 eV too narrow. We have tested no fluoride, whose gap may be several eV too narrow.", "r²SCAN+U can choose the wrong magnetic order, or give one to a crystal that really has none."], "caution": "The crystal's structure or ground state is in some doubt; see the notes after the results.", "structure": {"cell": {"a": 4.828, "c": 12.817}, "sites": [["Ni", "3a", 0, 0, 0], ["Si", "3b", 0, 0, 0.5], ["F", "18f", 0.0329, 0.397, 0.2428]], "relaxed_in": "r²SCAN+U (U = 2.4 eV on Ni)", "starting_structure": "a calculated one from the Alexandria database"}, "values": {"refractive_index_at_long_wavelengths": 1.45, "electronic_permittivity": 2.09, "refractive_index_at_589_nm": 1.45, "birefringence_at_long_wavelengths": 0.0, "birefringence_at_589_nm": 0.0, "abbe_number": 110, "onset_of_direct_absorption_at_1_per_μm_eV": 6.61, "onset_above_band_gap_eV": 0.22, "onset_of_direct_absorption_at_10_per_μm_eV": 7.92, "direct_absorption_at_589_nm_per_μm": 0, "efficiency_of_an_ideal_solar_cell_0.5_μm_thick_by_direct_absorption_percent": 0.0}, "ground_state": {"method": "r²SCAN+U", "program": "dft", "energy_above_hull_meV_per_atom": 0, "magnetic_order": "ferromagnetic", "kind_of_order_is_decided_in_this_method": false}, "notes_on_the_results": {"notes": ["Every transition is moved up by 1.15 eV, which makes the least direct gap 6.39 eV, as in HSE06. That is also its band gap.", "The transition across r²SCAN+U's least direct gap, at the zone-boundary point k = (0, 0.5, 1), is forbidden or nearly so: its Kane energy 2|p|²/m is under 0.01 eV. No transition at that point up to 3.0 eV higher has a mean Kane energy of 1 eV.", "The polarisations' onsets lie close together: their spread, from where one reaches 1 per μm to where all do, is 0.02 eV.", "Up to 13 eV, the mean ε₂, smoothed, has 5 peaks, of which the lowest in energy and the most prominent are 0.11 at 6.8 eV, 0.55 at 8.1 eV, 0.92 at 10.5 eV and 0.97 at 12.0 eV.", "The remaining notes are on the crystal's structure and ground state.", "The magnetic order is undecided, since the lowest states are too close to rank with confidence.", "The gap depends on the order: in r²SCAN+U and on the same k-points, another state, with opposed spins and no net moment, has a gap that is 0.18 eV wider."]}, "run_times": {"this_property": ["HSE06 single point (8 atoms, 4×4×4 k-mesh, spin-polarised): 13 s on 16 vCPUs (AMD EPYC).", "r²SCAN+U single point with independent-particle optics, 2 runs (8 atoms, 8×8×8 k-mesh, spin-polarised): 46 s (1 k-point for the optics, 20 empty bands) and 8.2 min (27 empty bands) on 4 vCPUs (AMD EPYC).", "Together these used 39 vCPU-minutes."]}}